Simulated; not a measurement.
{"material": "amorphous SiO₂/largely crystalline HfO₂ with an oxide layer of 50% Ge and 50% Mo", "family": "dipole layers between amorphous silica and largely crystalline hafnia", "design": {"dopant": "Mo", "codopant": "Ge", "share": 50}, "added_cations_1e14_per_cm2": {"Ge": 3.63, "Mo": 3.63}, "method": "Learned potentials made this structure. NEP89 quenched the two films, and PET-MAD relaxed them, and then, with every mass set to 25 u, melted the middle of the stack at 5000 K, held it at 3200 K for 4.5 ps, cooled it to 1400 K in 9 ps and then to 100 K, and relaxed it. r²SCAN at 500 eV (PAW, Γ point, dipole correction) then relaxed it for up to 12 steps, towards 0.12 eV/Å. Atoms tagged 0 stayed where the potentials put them, and those tagged 2 moved as one body. The undoped stacks' and crystalline oxides' values were calculated beforehand in the DFT code, with the same PAW files. A threshold shift is the vacuum step of a blank, which is the same stack with a layer of HfO₂, less this stack's.", "check_against_measurements": "This method missed its check: for six elements, differences between mean shifts were 0.32 V off, where 0.25 was allowed and predicting no change gives 0.44. That supports a large change's direction, and not its size. The other quantities are unchecked. No measured shift was compared for Ge. No measured shift was compared for Mo.", "limits": "There is no silicon channel, gate metal or fixed charge, and the layer was put at the interface by hand. The potentials have no explicit long-range electrostatics. PET-MAD's energies favour large dipoles more than r²SCAN's do, so it probably exaggerates differences between layers. The slab's free faces can set its gap. The melt's height is fixed by an assumed volume for each oxide, which the added thickness mostly repeats.", "note": "This is one small glass. Its step scatters from glass to glass by 0.6 to 1.2 V, depending on the layer, so only the mean of many is a prediction. A state's shares are as the DFT code divides it among the atoms, and another division would give other shares.", "zero_of_the_shifts": "The blank only adds HfO₂ to HfO₂, which should shift nothing, yet its vacuum step lies 0.26 ± 0.05 V from that of the stack with no layer, for an unknown cause. So the zero of these shifts is unsure by about that much, and those from the blank were mostly more negative than the measured ones.", "threshold_shift_of_all_cells_V": {"mean": -0.362, "standard_error": 0.067, "cells": 127, "mean_from_the_stack_with_no_layer": -0.097}, "r2SCAN": {"vacuum_step_hafnia_less_silica_eV": -1.509, "slab_gap_eV": 1.601, "highest_filled_state_shares": {"Si": 0.05, "O": 0.94, "Hf": 0.0, "Mo": 0.0, "Ge": 0.0}, "lowest_empty_state_shares": {"Si": 0.06, "O": 0.51, "Hf": 0.0, "Mo": 0.08, "Ge": 0.35}, "threshold_shift_V": -0.107, "largest_force_left_eV_per_angstrom": 0.831, "dopants": {"Ge": {"effective_coordination_number": 3.92, "oxygen_bond_angstrom": 1.773, "share_of_its_oxygens_on_Si": 0.56, "share_of_its_oxygens_on_Hf": 0.31}, "Mo": {"effective_coordination_number": 4.02, "oxygen_bond_angstrom": 1.784, "share_of_its_oxygens_on_Si": 0.29, "share_of_its_oxygens_on_Hf": 0.35}}, "Si_O_Si_bridges": 40, "oxygens_on_one_Si": 17, "O_O_bonds": 0}, "structure_from_the_learned_potentials": {"cell_angstrom": [10.5, 10.5, 30.0], "elements": "Si O Si O O O O O O Si O O O O Si Si O Si O Si O O O O Si O Si Si O O Si O O Si Si Si O O O Si O Si O O O Si Si Si Si O O O O O O O O O O O Si Si O O Si O O Si O O O O Hf O O O O O O O O O O O Hf Hf Hf O Hf O O O O O Hf Hf O O Hf O Hf O O O Hf O O O O Hf Hf O O Hf O O O O Hf Hf O O Hf Hf O O Hf O O Hf O O O Hf Hf O O O Hf O Hf O Hf O O Mo O O O O Mo Ge O O O O Ge Mo Ge O O O O O Mo O O Ge O O O O", "tags": "1110101011001010111000011000011000001001101011011110011011100010000111001111212221121112122211122121222212112221222121112112111221111221122122221111111111111111111111111111", "positions_angstrom": [[5.965, 9.994, 10.541], [0.0, 1.265, 10.415], [2.762, 8.159, 11.529], [9.895, 1.526, 6.18], [4.74, 0.492, 10.126], [2.95, 8.216, 5.458], [10.015, 8.727, 12.854], [3.954, 6.67, 8.882], [6.396, 2.348, 12.637], [10.45, 1.954, 11.9], [7.539, 0.433, 5.411], [5.524, 9.154, 5.383], [10.314, 5.586, 11.426], [8.316, 4.594, 7.823], [5.169, 0.765, 16.227], [4.426, 3.384, 8.706], [9.822, 2.931, 18.526], [7.251, 4.748, 9.263], [2.368, 2.056, 10.322], [0.412, 2.685, 6.723], [1.203, 8.597, 7.369], [1.874, 0.763, 8.347], [1.94, 2.366, 6.306], [6.164, 5.701, 10.398], [7.047, 5.434, 13.765], [10.326, 4.081, 6.158], [7.068, 9.426, 5.853], [8.041, 10.284, 8.452], [0.317, 2.795, 8.352], [5.572, 8.575, 9.881], [0.736, 9.725, 13.128], [9.375, 7.399, 7.403], [2.1, 6.208, 6.952], [9.219, 7.242, 5.786], [4.06, 9.236, 6.112], [2.875, 1.327, 7.157], [8.907, 2.194, 12.199], [3.12, 4.274, 8.377], [8.546, 5.795, 5.461], [7.633, 3.141, 11.9], [4.738, 10.065, 17.224], [1.636, 7.568, 6.179], [6.058, 10.09, 12.17], [5.764, 4.244, 8.352], [7.536, 3.465, 10.317], [3.869, 1.72, 10.793], [8.265, 1.59, 6.288], [4.184, 8.265, 9.115], [10.159, 6.229, 9.924], [4.646, 3.026, 10.27], [7.466, 10.285, 9.959], [0.289, 7.352, 5.253], [3.415, 0.221, 6.113], [3.512, 4.067, 15.029], [2.913, 8.76, 10.011], [9.588, 9.929, 8.117], [8.581, 5.852, 9.725], [4.227, 7.549, 11.882], [0.941, 9.782, 14.776], [7.849, 1.303, 7.867], [10.303, 8.498, 8.166], [2.657, 5.803, 8.427], [1.199, 5.761, 9.287], [7.112, 9.356, 7.485], [8.732, 4.411, 6.279], [4.313, 8.902, 7.664], [8.168, 8.371, 5.252], [1.1, 1.754, 9.348], [2.154, 9.364, 12.444], [10.313, 7.867, 9.668], [4.19, 2.051, 7.803], [7.878, 3.098, 5.787], [7.904, 9.7, 19.637], [6.449, 0.902, 19.04], [2.687, 0.279, 19.26], [7.884, 3.11, 20.588], [0.797, 4.235, 24.748], [4.356, 5.832, 21.107], [4.299, 4.236, 24.748], [0.798, 9.485, 24.748], [9.55, 1.826, 22.738], [3.318, 4.972, 11.613], [1.734, 8.283, 19.435], [7.799, 9.484, 24.747], [8.105, 1.775, 17.616], [6.079, 7.205, 20.608], [4.612, 9.983, 19.236], [4.3, 9.484, 24.748], [2.584, 7.038, 20.63], [6.05, 9.801, 22.928], [6.047, 1.828, 22.738], [9.55, 9.801, 22.927], [7.771, 8.282, 21.028], [7.341, 3.571, 17.787], [0.744, 4.298, 18.795], [2.548, 8.334, 24.319], [4.296, 7.044, 24.686], [9.316, 0.674, 19.102], [9.55, 3.084, 24.32], [6.754, 4.79, 15.22], [4.299, 5.669, 23.218], [7.801, 4.235, 24.748], [7.801, 7.042, 24.688], [4.3, 1.794, 24.695], [9.41, 6.842, 20.56], [2.549, 4.553, 22.93], [2.406, 2.862, 18.631], [9.69, 8.64, 19.562], [9.55, 4.548, 22.926], [6.049, 3.084, 24.321], [9.55, 8.333, 24.319], [7.778, 0.587, 21.172], [0.799, 7.042, 24.692], [4.3, 0.422, 23.222], [2.543, 7.08, 22.734], [0.874, 10.486, 17.355], [0.8, 1.794, 24.694], [3.864, 1.472, 12.386], [6.416, 5.09, 17.112], [0.75, 9.935, 19.316], [2.551, 1.832, 22.74], [9.456, 1.411, 15.988], [9.617, 2.156, 20.535], [2.549, 3.086, 24.323], [4.47, 0.762, 20.977], [0.775, 0.638, 20.983], [2.616, 1.968, 20.376], [6.05, 4.552, 22.93], [6.05, 7.077, 22.736], [6.24, 2.089, 20.679], [7.717, 5.85, 21.104], [0.862, 3.234, 20.642], [4.414, 4.485, 17.531], [7.8, 0.419, 23.221], [0.799, 5.671, 23.218], [6.213, 8.688, 19.15], [4.516, 3.248, 20.212], [7.799, 1.792, 24.69], [0.801, 0.421, 23.221], [0.779, 6.186, 21.184], [7.801, 5.668, 23.219], [9.552, 7.077, 22.736], [6.049, 8.334, 24.318], [2.55, 9.805, 22.931], [7.964, 6.78, 14.013], [1.504, 5.124, 12.131], [1.432, 5.31, 13.781], [0.448, 0.824, 12.957], [7.17, 6.979, 16.871], [2.647, 5.482, 19.292], [3.059, 3.498, 16.538], [8.219, 8.318, 12.994], [9.777, 7.876, 16.19], [8.087, 9.671, 17.432], [7.849, 9.234, 14.63], [4.12, 1.96, 16.624], [4.298, 4.837, 19.438], [0.586, 0.736, 15.825], [5.407, 0.978, 13.07], [4.977, 0.408, 14.64], [6.672, 1.317, 16.348], [7.869, 4.473, 12.776], [1.72, 6.98, 11.714], [5.579, 5.699, 13.151], [8.169, 8.356, 16.203], [0.864, 3.292, 12.04], [4.21, 8.354, 20.494], [4.892, 5.911, 11.57], [9.892, 5.733, 19.003], [1.532, 4.424, 16.861], [5.744, 5.839, 19.041], [1.702, 2.038, 15.631]]}, "structure_after_r2SCAN": {"cell_angstrom": [10.5, 10.5, 30.0], "elements": "Si O Si O O O O O O Si O O O O Si Si O Si O Si O O O O Si O Si Si O O Si O O Si Si Si O O O Si O Si O O O Si Si Si Si O O O O O O O O O O O Si Si O O Si O O Si O O O O Hf O O O O O O O O O O O Hf Hf Hf O Hf O O O O O Hf Hf O O Hf O Hf O O O Hf O O O O Hf Hf O O Hf O O O O Hf Hf O O Hf Hf O O Hf O O Hf O O O Hf Hf O O O Hf O Hf O Hf O O Mo O O O O Mo Ge O O O O Ge Mo Ge O O O O O Mo O O Ge O O O O", "tags": "1110101011001010111000011000011000001001101011011110011011100010000111001111212221121112122211122121222212112221222121112112111221111221122122221111111111111111111111111111", "positions_angstrom": [[6.127, 9.88, 10.601], [-0.021, 1.322, 10.42], [2.717, 8.324, 11.508], [9.895, 1.526, 6.18], [4.943, 0.434, 10.364], [2.95, 8.216, 5.458], [9.748, 9.383, 12.72], [3.954, 6.67, 8.882], [6.559, 2.425, 12.568], [10.523, 2.196, 11.792], [7.539, 0.433, 5.411], [5.524, 9.154, 5.383], [10.316, 5.776, 11.493], [8.316, 4.594, 7.823], [5.927, 0.986, 16.308], [4.426, 3.384, 8.706], [10.576, 3.308, 18.569], [7.27, 4.805, 9.212], [2.416, 1.78, 10.426], [0.412, 2.685, 6.723], [1.203, 8.597, 7.369], [1.874, 0.763, 8.347], [1.94, 2.366, 6.306], [6.176, 5.808, 10.353], [7.058, 5.9, 13.478], [10.326, 4.081, 6.158], [7.068, 9.426, 5.853], [8.041, 10.284, 8.452], [0.317, 2.795, 8.352], [5.611, 8.536, 9.895], [0.693, 10.111, 13.042], [9.375, 7.399, 7.403], [2.1, 6.208, 6.952], [9.219, 7.242, 5.786], [4.06, 9.236, 6.112], [2.875, 1.327, 7.157], [9.041, 2.523, 12.228], [3.12, 4.274, 8.377], [8.546, 5.795, 5.461], [7.717, 3.367, 11.874], [5.628, 10.231, 17.277], [1.636, 7.568, 6.179], [6.587, 10.023, 12.296], [5.764, 4.244, 8.352], [7.547, 3.557, 10.295], [3.94, 1.65, 10.884], [8.265, 1.59, 6.288], [4.196, 8.265, 9.104], [10.148, 6.286, 9.948], [4.611, 2.966, 10.274], [7.579, 10.203, 9.99], [0.289, 7.352, 5.253], [3.415, 0.221, 6.113], [4.291, 4.166, 15.068], [2.921, 8.808, 9.959], [9.588, 9.929, 8.117], [8.609, 5.884, 9.702], [4.213, 7.762, 11.88], [1.056, 10.065, 14.647], [7.849, 1.303, 7.867], [10.303, 8.498, 8.166], [2.657, 5.803, 8.427], [1.233, 5.8, 9.365], [7.112, 9.356, 7.485], [8.732, 4.411, 6.279], [4.313, 8.902, 7.664], [8.168, 8.371, 5.252], [1.125, 1.746, 9.363], [1.988, 9.586, 12.252], [10.333, 7.911, 9.679], [4.19, 2.051, 7.803], [7.878, 3.098, 5.787], [8.784, 10.031, 19.724], [7.295, 1.254, 19.052], [3.533, 0.603, 19.246], [8.671, 3.422, 20.462], [1.667, 4.561, 24.778], [5.222, 6.134, 21.12], [5.169, 4.561, 24.778], [1.668, 9.81, 24.778], [10.42, 2.152, 22.769], [3.35, 5.16, 11.427], [2.582, 8.619, 19.507], [8.669, 9.809, 24.778], [8.817, 2.163, 17.688], [6.968, 7.499, 20.639], [5.437, 10.255, 19.299], [5.17, 9.809, 24.778], [3.428, 7.34, 20.663], [6.92, 10.127, 22.958], [6.917, 2.154, 22.769], [10.42, 10.126, 22.958], [8.643, 8.604, 21.097], [8.136, 3.986, 17.465], [1.536, 4.611, 18.812], [3.418, 8.659, 24.349], [5.166, 7.369, 24.716], [10.181, 1.012, 19.125], [10.42, 3.41, 24.351], [7.126, 5.732, 15.067], [5.169, 5.994, 23.248], [8.671, 4.56, 24.779], [8.671, 7.368, 24.719], [5.17, 2.12, 24.725], [10.292, 7.179, 20.594], [3.419, 4.878, 22.96], [3.206, 3.158, 18.66], [10.549, 8.98, 19.608], [10.42, 4.874, 22.956], [6.919, 3.409, 24.352], [10.42, 8.658, 24.349], [8.637, 0.944, 21.204], [1.669, 7.368, 24.722], [5.17, 0.747, 23.253], [3.413, 7.405, 22.764], [1.624, 10.6, 17.281], [1.67, 2.119, 24.724], [4.079, 1.366, 12.494], [7.068, 5.478, 17.03], [1.604, 10.263, 19.304], [3.421, 2.157, 22.77], [10.195, 1.783, 16.125], [10.435, 2.482, 20.561], [3.419, 3.411, 24.353], [5.318, 1.058, 20.996], [1.644, 0.965, 20.989], [3.425, 2.264, 20.412], [6.92, 4.877, 22.96], [6.92, 7.402, 22.766], [7.054, 2.406, 20.718], [8.584, 6.166, 21.1], [1.679, 3.558, 20.656], [5.173, 4.735, 17.53], [8.67, 0.744, 23.251], [1.669, 5.996, 23.248], [7.1, 9.027, 19.232], [5.333, 3.548, 20.229], [8.669, 2.118, 24.72], [1.671, 0.747, 23.252], [1.644, 6.482, 21.209], [8.671, 5.994, 23.249], [10.422, 7.402, 22.766], [6.919, 8.659, 24.348], [3.42, 10.13, 22.961], [7.75, 7.331, 12.953], [1.55, 5.249, 12.013], [1.561, 5.118, 13.666], [0.609, 1.223, 12.934], [7.846, 7.378, 17.125], [3.482, 5.797, 19.299], [3.81, 3.684, 16.601], [8.092, 9.004, 13.105], [10.161, 8.111, 15.896], [8.969, 10.027, 17.477], [7.918, 9.473, 14.782], [4.845, 2.118, 16.768], [5.118, 5.139, 19.47], [1.22, 0.97, 15.83], [5.683, 1.072, 13.117], [5.552, 0.583, 14.737], [7.425, 1.568, 16.354], [7.846, 4.724, 12.728], [1.739, 7.143, 11.863], [5.507, 5.869, 13.077], [8.68, 8.727, 16.325], [0.974, 3.477, 11.579], [5.069, 8.642, 20.508], [4.883, 6.099, 11.465], [10.767, 6.113, 19.011], [2.281, 4.615, 16.846], [6.555, 6.116, 19.016], [2.457, 2.152, 15.571]]}, "run_times": ["melt and quench of 2 cells with the learned potential PET-MAD, 64 runs (172 atoms): 2,213 to 8,244 s each on 4 vCPUs (AMD EPYC, Intel Xeon).", "r²SCAN relaxation, 128 runs (172 atoms): 115 to 1,035 s each on 16 vCPUs (AMD EPYC, Intel Xeon).", "HSE06 single point, 4 runs (172 atoms): 483 to 725 s each on 16 vCPUs (AMD EPYC, Intel Xeon)."]}